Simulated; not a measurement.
{"formula": "Sr2AuZn4Al3", "space_group": "P-4m2", "property": "Bader charges", "method": {"name": "r²SCAN, with Bader's analysis of the density", "program": "our DFT code", "known_error": "In our tests on over 100 crystals, our DFT code's and VASP's mean charges of an element differed by 0.01 e in the median, and by about 0.3 e at most, in perchlorates, where our DFT code's match a calculation with all the electrons."}, "notes": ["Sites are numbered by element in the order of the structure's list, and are given only where an element's atoms differ by 0.05 e or more.", "A Bader charge is not an oxidation state: in a salt it's usually smaller, and in an alloy it also counts how the atoms share the space.", "Our own script averages the atoms' charges, and gives any maximum of the density on a bond between two like atoms of a non-metal or metalloid to those atoms.", "Electrons between the atoms, as in an electride, count as an atom's unless the density has a maximum there.", "The values leave out spin–orbit coupling."], "values": {"mean_charges_e": {"Sr": 1.37, "Au": -1.09, "Zn": -0.8, "Al": 0.52}, "charges_of_unlike_sites_e": {"Zn1": -0.9, "Zn2": -0.9, "Zn3": -0.7, "Al1": 0.63, "Al2": 0.46}, "mean_basin_volumes_Å3": {"Sr": 19.2, "Au": 27.3, "Zn": 22.6, "Al": 17.4}}, "structure": {"cell": {"a": 4.408, "c": 10.722}, "sites": [["Sr", "2g", 0, 0.5, 0.2502], ["Au", "1a", 0, 0, 0], ["Zn", "1c", 0.5, 0.5, 0.5], ["Zn", "1d", 0, 0, 0.5], ["Zn", "2g", 0, 0.5, 0.8677], ["Al", "1b", 0.5, 0.5, 0], ["Al", "2g", 0, 0.5, 0.6273]], "relaxed_in": "r²SCAN", "starting_structure": "a calculated one from the Alexandria database"}, "ground_state": {"method": "r²SCAN", "program": "our DFT code", "energy_above_hull_meV_per_atom": 83, "magnetic_order": "none"}, "run_times": {"this_property": ["Our DFT code, r²SCAN single point with Bader charges (10 atoms, 432 k-points): 33 s on 4 vCPUs (AMD EPYC)."]}}